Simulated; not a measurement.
{"formula": "Mg3Cu7Zn2", "space_group": "R-3m", "property": "Bader charges", "method": {"name": "r²SCAN, with Bader's analysis of the density", "program": "our DFT code", "known_error": "In our tests on over 100 crystals, our DFT code's and VASP's mean charges of an element differed by 0.01 e in the median, and by about 0.3 e at most, in perchlorates, where our DFT code's match a calculation with all the electrons."}, "notes": ["Sites are numbered by element in the order of the structure's list, and are given only where an element's atoms differ by 0.05 e or more.", "A Bader charge is not an oxidation state: in a salt it's usually smaller, and in an alloy it also counts how the atoms share the space.", "Our own script averages the atoms' charges, and gives any maximum of the density on a bond between two like atoms of a non-metal or metalloid to those atoms.", "Electrons between the atoms, as in an electride, count as an atom's unless the density has a maximum there."], "values": {"mean_charges_e": {"Mg": 1.57, "Cu": -0.6, "Zn": -0.26}, "charges_of_unlike_sites_e": {"Cu1": -0.7, "Cu2": -0.58}, "mean_basin_volumes_Å3": {"Mg": 6.4, "Cu": 16.9, "Zn": 16.0}}, "structure": {"cell": {"a": 4.954, "c": 23.995}, "sites": [["Mg", "3a", 0, 0, 0], ["Mg", "6c", 0, 0, 0.1431], ["Cu", "3b", 0, 0, 0.5], ["Cu", "18h", 0.1653, 0.8347, 0.2484], ["Zn", "6c", 0, 0, 0.3332]], "relaxed_in": "r²SCAN", "starting_structure": "a calculated one from the Alexandria database"}, "ground_state": {"method": "r²SCAN", "program": "our DFT code", "energy_above_hull_meV_per_atom": 40, "magnetic_order": "none"}, "run_times": {"this_property": ["Our DFT code, r²SCAN single point with Bader charges (12 atoms, 500 k-points): 47 s on 4 vCPUs (Intel Xeon)."]}}